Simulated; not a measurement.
{"material": "A free film of polar orthorhombic (Pca2₁) Hf0.5Zr0.5O2 with (100) faces, 6 layers of cations thick, at its crystal's own lattice, with 1 × (O replaced by NH) on each face of the cell", "series": ["A free film of polar orthorhombic (Pca2₁) Hf0.5Zr0.5O2 with (100) faces, 6 layers of cations thick, at its crystal's own lattice, with both faces ended alike. What changes is the ending.", "A free film of a compound in the phase polar orthorhombic (Pca2₁) with (100) faces, 6 layers of cations thick, at its crystal's own lattice, with 1 × (O replaced by NH) on each face of the cell. What changes is the compound.", "A free film of Hf0.5Zr0.5O2 with faces that come from the fluorite cube's {100}, 6 layers of cations thick, at its crystal's own lattice, with 1 × (O replaced by NH) on each face of the cell. What changes is the phase and its face.", "A free film of polar orthorhombic (Pca2₁) Hf0.5Zr0.5O2 with (100) faces, 6 layers of cations thick, at its crystal's own lattice, with n × (O replaced by NH) on each face of the cell. What changes is the number n."], "method": "Plane-wave PAW DFT in VASP 6.6.1, with static nuclei and a 600 eV cutoff, on a neutral periodic film of Zr6Hf6O22N2H2 with 14 Å of vacuum and a dipole correction. It was cut from the crystal's r²SCAN+rVV10 structure (indexed on a cell of 5.248, 5.039 and 5.061 Å at 90.0°, 90.2° and 90.0°), with a face of 5.039 × 5.061 Å at 90.0°. Hf and Zr fill alternate planes, which cross the film. Energies are on a 2×2 k-mesh that is shifted off Γ. Levels are on a 2×2 one with Γ, which can miss a band's edge, and so are HSE06's energies, as differences from r²SCAN+rVV10's. One-shot HSE06 is HSE06's energy and levels on r²SCAN+rVV10's orbitals, without self-consistency. There is no vibrational energy, substrate or electrode. The learned potential PET-MAD, with an electrostatic term of ours, relaxed 858 arrangements of a face on 1 cut of the crystal, with the inside held, and then 30 whole films. With its steps, r²SCAN+rVV10 relaxed 3 structures, and this is the lowest that keeps the phase. The others ended +0.06 and +0.14 eV from it. No larger cell was searched, and no other phase unless the film fell into it. Every atom was free, with no symmetry. The other functionals' values are single points on that structure and on its crystal's. By our own marks, a film keeps its phase if at most a twentieth of its middle layers' bonds break, as few are new, and as vectors they lie within 0.35 Å of the crystal's on average. A bond that moves by over 1.2 Å counts as broken.", "known_errors": ["We have no measured energy for this sort of ending.", "The crystals' ionisation energies in HSE06, one-shot or self-consistent, against 9 from photoemission on oxides and GaN: 7% off on average (our mark is 10%), and 3 are too large in size; the changes between them are 71% off (mark 50%), and 24 of 27 go the right way. This missed our marks.", "A search with twice the effort, from another seed, found a lower form, by over 0.02 J/m², in 3 of 34 films with an ending or moved ions that keep their phase. The largest gain was 0.09 J/m², or 8% of their mean surface energy.", "The records give the forms so found, but a film with no such start may have missed as much.", "With hydrogen on the faces, the levels depend on which of several nearly tied arrangements is lowest. In 33 of our first 94 watered films with several forms, those within 0.1 eV of each other differed by over 0.5 eV in the vacuum's step, and by up to 1.9 eV, or 30% of an ionisation energy.", "In PBEsol, Quantum ESPRESSO's energies for each area differ from VASP's by 1.1% on average, in 82 of our bare films.", "On average over the 306 of our bare Hf0.5Zr0.5O2 films that had both, one-shot HSE06 differs from self-consistent HSE06 by 0.2% in the energy for each area, +0.05 eV (+0.6%) in the ionisation energy and +0.13 eV (+2.4%) in the gap."], "doubts": ["Some of these results are doubtful; see the notes after them."], "thickness_at_the_crystal's_density_nm": 1.57, "r²SCAN+rVV10_phase": "Of the 42 bonds that its middle has as cut, it has broken 0, and it has made 0 new. As vectors they lie 0.12 Å from the crystal's. The coordination there is 6.5. So it keeps its phase.", "energies": {"about": "The film's energy over that of its crystal and the gases, for the area of its two faces, so it's their mean. The cell takes up 2 NH3 and gives off 2 H2O, as free molecules at 0 K.", "surface_energy_J_per_m2": {"r²SCAN+rVV10": 2.535, "r²SCAN": 2.288, "PBEsol": 2.174, "LDA": 2.432, "one-shot HSE06": 2.094, "HSE06": 2.091, "spread_as_percent_of_the_main_value": 18}, "the_compound's_usual_phase": "monoclinic (P2₁/c)", "the_film's_energy_over_that_phase's_crystal_and_the_gases_meV_per_cation": {"r²SCAN+rVV10": 711.2, "r²SCAN": 661.6, "PBEsol": 632.0, "LDA": 688.5, "one-shot HSE06": 621.5, "HSE06": 621.3}, "its_own_crystal's_part_of_that_meV_per_cation": {"r²SCAN+rVV10": 38.7, "r²SCAN": 54.6, "PBEsol": 55.2, "LDA": 43.3, "one-shot HSE06": 66.1, "HSE06": 66.5}, "coverage": "3.92 × (O replaced by NH) per nm²", "energy_of_the_change_from_the_bare_film_eV": {"for": "each (O replaced by NH)", "r²SCAN+rVV10": 1.053, "r²SCAN": 1.092, "PBEsol": 1.004, "LDA": 0.971, "one-shot HSE06": 1.022, "HSE06": 1.023, "methods_agree_on_the_sign": "yes"}}, "r²SCAN+rVV10_stress": {"about": "The film's stress beyond its crystal's, as the mean of its two faces. It's positive where a face would shrink, and x is along the cell's first axis.", "surface_stress_N_per_m": {"xx": 0.06, "yy": 0.2, "xy": -5.39}}, "r²SCAN+rVV10_polarisation": {"the_crystal's_bound_charge_by_formal_charges": "0.04 e on each face of the cell (3 μC/cm²), positive on the top", "cations'_mean_shift_against_the_anions_along_x_y_and_the_normal_A": {"in_the_crystal": [0.0, -0.288, 0.015], "in_the_film's_middle": [0.006, -0.24, 0.006]}, "about_that_shift": "The film's is the crystal's, plus the mean change in each middle cation's offset from the centre of the 8 anions that are its nearest in the unstrained crystal.", "that_shift_in_the_middle_along_the_crystal's_as_percent_of_it": 83}, "levels_eV": {"the_top's_vacuum_over_the_bottom's": {"r²SCAN+rVV10": -0.21, "r²SCAN": -0.21, "PBEsol": -0.2, "LDA": -0.2, "HSE06": -0.22}, "about_the_edges": "Against the vacuum beside each face. The film's own edges are its last filled and first empty levels, wherever in the film they lie. The crystal's edges are those of the bulk, placed by the mean potential at the middle layers' cations, so they leave out surface states and confinement.", "the_film's_own_edges": {"r²SCAN+rVV10": {"top": {"ionisation_energy": 5.54, "electron_affinity": 2.52}, "bottom": {"ionisation_energy": 5.75, "electron_affinity": 2.73}, "gap": 3.02}, "one-shot HSE06": {"top": {"ionisation_energy": 6.1, "electron_affinity": 2.08}, "bottom": {"ionisation_energy": 6.32, "electron_affinity": 2.3}, "gap": 4.02}, "HSE06": {"top": {"ionisation_energy": 6.07, "electron_affinity": 2.14}, "bottom": {"ionisation_energy": 6.29, "electron_affinity": 2.35}, "gap": 3.94}}, "the_crystal's_edges": {"r²SCAN+rVV10": {"top": {"ionisation_energy": 6.72, "electron_affinity": 2.24}, "bottom": {"ionisation_energy": 6.93, "electron_affinity": 2.45}, "gap": 4.49}, "one-shot HSE06": {"top": {"ionisation_energy": 7.47, "electron_affinity": 1.77}, "bottom": {"ionisation_energy": 7.69, "electron_affinity": 1.98}, "gap": 5.71}, "HSE06": {"top": {"ionisation_energy": 7.46, "electron_affinity": 1.84}, "bottom": {"ionisation_energy": 7.68, "electron_affinity": 2.06}, "gap": 5.62}}, "change_in_the_crystal's_ionisation_energy_from_the_bare_film_as_the_faces'_mean": {"r²SCAN+rVV10": -1.05, "one-shot HSE06": -1.06, "HSE06": -1.06, "methods_agree_on_the_sign": "yes"}}, "r²SCAN+rVV10_structure": {"about": "Coordinations are Hoppe's effective ones, with their weighted bond lengths. An anion's charge is Bader's, with its hydrogens'. A face's anions are those down to 1.2 Å under its outer layer of cations.", "space_group_within_0.05_A": "P1", "its_cut_leaves_two_like_faces": true, "the_crystal": {"coordination": 6.8, "bond_A": 2.139, "bader_charge_e": 2.67, "anions": ["4 O on 3 cations at 2.11 Å, -1.33 e", "4 O on 4 cations at 2.18 Å, -1.34 e"]}, "layers_of_cations_from_the_top": {"coordination": [4.8, 6.3, 6.5, 6.5, 6.3, 4.8], "bond_A": [2.068, 2.117, 2.129, 2.129, 2.119, 2.067], "bader_charge_e": [2.55, 2.66, 2.67, 2.67, 2.66, 2.55]}, "spacings_between_them_A": [2.623, 2.644, 2.64, 2.644, 2.637], "their_changes_from_the_crystal's_percent": [-0.1, 0.8, 0.6, 0.8, 0.5], "each_face's_anions_and_any_foreign_ones_inside": {"top": ["1 NH on 2 cations at 2.11 Å, -1.16 e", "1 O on 2 cations at 2.01 Å, -1.28 e", "1 O on 3 cations at 2.07 Å, -1.31 e", "1 O on 4 cations at 2.21 Å, -1.35 e"], "bottom": ["1 NH on 2 cations at 2.11 Å, -1.17 e", "1 O on 2 cations at 2.01 Å, -1.28 e", "1 O on 3 cations at 2.07 Å, -1.31 e", "1 O on 4 cations at 2.21 Å, -1.35 e"]}, "cell_A": [[5.039, 0.0, 0.0], [0.0, 5.061, 0.0], [0.0, 0.0, 31.5]], "fractional_positions": {"H": "0.4765 0.9728 0.7776; 0.4791 0.4692 0.2224", "N": "0.4790 0.9828 0.7452; 0.4794 0.4854 0.2547", "O": "0.9972 0.4974 0.7376; 0.9580 0.0291 0.6828; 0.4859 0.4792 0.6766; 0.4750 0.9829 0.6609; 0.9681 0.5336 0.6513; 0.0551 0.0642 0.6003; 0.5328 0.4790 0.5903; 0.5343 0.9828 0.5785; 0.0623 0.5700 0.5654; 0.9438 0.0791 0.5173; 0.4693 0.4817 0.5054; 0.4688 0.9855 0.4952; 0.9383 0.5783 0.4812; 0.0582 0.0799 0.4335; 0.5337 0.4855 0.4220; 0.5327 0.9891 0.4105; 0.0620 0.5734 0.3980; 0.9622 0.0588 0.3483; 0.4804 0.4867 0.3395; 0.4784 0.9907 0.3239; 0.9570 0.5491 0.3154; 0.9839 0.0165 0.2617", "Hf": "0.2438 0.2367 0.7098; 0.7377 0.2240 0.6300; 0.2681 0.2287 0.5467; 0.7355 0.2333 0.4629; 0.2662 0.2378 0.3785; 0.7333 0.2521 0.2934", "Zr": "0.7391 0.7362 0.7084; 0.2619 0.7305 0.6217; 0.7399 0.7321 0.5371; 0.2644 0.7342 0.4533; 0.7408 0.7365 0.3698; 0.2383 0.7559 0.2875"}}, "notes_on_the_results": {"doubts": ["The bare film that its change counts from is only metastable, 0.04 J/m² over one that has left the phase, in r²SCAN+rVV10."]}, "run_times": ["a crystal's r²SCAN+rVV10 relaxation in VASP, with steps from PET-MAD, 2 runs (12 atoms): 255 to 281 s each on 16 vCPUs (AMD EPYC, Intel Xeon).", "a search of the faces with the learned potential PET-MAD, 5 runs (36 to 38 atoms): 199 to 308 s each on 16 vCPUs (AMD EPYC, Intel Xeon).", "a film's r²SCAN+rVV10 relaxation in VASP, with steps from PET-MAD, 5 runs (36 to 38 atoms): 528 to 846 s each on 16 vCPUs (AMD EPYC, Intel Xeon).", "relaxations with the learned potential PET-MAD, 3 runs (36 to 38 atoms): 25 to 48 s each on 8 vCPUs (Intel Xeon).", "a film's single points in VASP, in r²SCAN+rVV10, r²SCAN, PBEsol and the LDA, with Bader's charges by critic2, 2 runs (36 to 38 atoms): 488 to 572 s each on 16 vCPUs (AMD EPYC).", "a film's one-shot HSE06 single point in VASP, after one in r²SCAN+rVV10, 2 runs (36 to 38 atoms): 337 to 352 s each on 16 vCPUs (AMD EPYC, Intel Xeon).", "a film's HSE06 single point in VASP, after one in r²SCAN+rVV10, 2 runs (36 to 38 atoms): 1,780 to 3,063 s each on 32 vCPUs (AMD EPYC, Intel Xeon).", "a crystal's single points in VASP, in r²SCAN+rVV10, r²SCAN, PBEsol and the LDA, with Bader's charges by critic2 (12 atoms): 170 s on 8 vCPUs (AMD EPYC).", "a crystal's one-shot HSE06 single point in VASP, after one in r²SCAN+rVV10, 3 runs (12 atoms): 130 to 210 s each on 8 vCPUs (AMD EPYC).", "a crystal's HSE06 single point in VASP, after one in r²SCAN+rVV10 (12 atoms): 836 s on 16 vCPUs (AMD EPYC).", "a crystal's single points in VASP, in r²SCAN+rVV10, r²SCAN, PBEsol and the LDA, with Bader's charges by critic2, 2 runs (12 atoms): 169 to 322 s each on 16 vCPUs (AMD EPYC).", "a crystal's HSE06 single point in VASP, after one in r²SCAN+rVV10, 2 runs (12 atoms): 929 to 1,161 s each on 32 vCPUs (AMD EPYC).", "a molecule's r²SCAN+rVV10 relaxation in VASP, and its single points in the other functionals, 2 runs (3 to 4 atoms): 344 to 457 s each on 16 vCPUs (AMD EPYC, Intel Xeon)."]}